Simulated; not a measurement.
{"formula": "ScRh2Ga", "space_group": "Fm-3m", "property": "Bader charges", "method": {"name": "r²SCAN, with Bader's analysis of the density", "program": "our DFT code", "known_error": "In our tests on over 100 crystals, our DFT code's and VASP's mean charges of an element differed by 0.01 e in the median, and by about 0.3 e at most, in perchlorates, where our DFT code's match a calculation with all the electrons."}, "notes": ["A Bader charge is not an oxidation state: in a salt it's usually smaller, and in an alloy it also counts how the atoms share the space.", "Our own script averages the atoms' charges, and gives any maximum of the density on a bond between two like atoms of a non-metal or metalloid to those atoms.", "Electrons between the atoms, as in an electride, count as an atom's unless the density has a maximum there."], "values": {"mean_charges_e": {"Sc": 1.57, "Rh": -0.95, "Ga": 0.33}, "mean_basin_volumes_Å3": {"Sc": 9.3, "Rh": 18.5, "Ga": 12.8}}, "structure": {"cell": {"a": 6.184}, "sites": [["Sc", "4a", 0, 0, 0], ["Rh", "8c", 0.25, 0.25, 0.25], ["Ga", "4b", 0.5, 0.5, 0.5]], "relaxed_in": "r²SCAN", "starting_structure": "a calculated one from the Open Quantum Materials Database"}, "ground_state": {"method": "r²SCAN", "program": "our DFT code", "energy_above_hull_meV_per_atom": 0, "magnetic_order": "none"}, "run_times": {"this_property": ["Our DFT code, r²SCAN single point with Bader charges (4 atoms, 15×15×15 k-mesh): 11 s on 4 vCPUs (AMD EPYC)."]}}